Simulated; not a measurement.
{"formula": "CaMg9Zn2", "space_group": "I4_1/amd", "property": "plasma frequency and Fermi velocity", "method": {"name": "r²SCAN", "program": "The DFT code and BoltzTraP2 26.3.1", "known_error": "In our tests on 28 metals, its plasma frequencies missed the measured ones by 13% in the median and were mostly too high, most of all in the magnets Fe and FeSn, at 1.7 and 2.6 times the measured."}, "notes": ["BoltzTraP2 interpolated the bands from 714 irreducible k-points. The sums over the Fermi surface are at 300 K, without spin–orbit coupling. The plasma frequency is Drude's, unscreened. All electrons are taken to have one mean free path λ, which isn't calculated. Correlations that make electrons heavier are left out."], "values": {"plasma_frequency_eV": 3.4, "rms_fermi_velocity_1e5_m_per_s": 5.43, "resistivity_times_mean_free_path_1e-16_ohm_m2": 25.5, "lowest_plasma_frequency_eV": 3.08, "highest_plasma_frequency_eV": 3.55, "resistivity_times_mean_free_path_along_best_axis_1e-16_ohm_m2": 24.7, "resistivity_times_mean_free_path_along_worst_axis_1e-16_ohm_m2": 27.4}, "structure": {"origin_choice": 2, "cell": {"a": 11.966, "c": 7.55}, "sites": [["Ca", "4a", 0, 0.75, 0.125], ["Mg", "4b", 0, 0.25, 0.375], ["Mg", "32i", 0.1229, 0.0518, 0.1866], ["Zn", "8d", 0, 0, 0.5]], "relaxed_in": "r²SCAN", "starting_structure": "a calculated one from the Alexandria database"}, "ground_state": {"method": "r²SCAN", "program": "dft", "energy_above_hull_meV_per_atom": 11, "magnetic_order": "none"}, "notes_on_the_results": {"notes": ["The plasma frequency is 3.55 eV in the ab plane and 3.08 along c, with a root mean square of 3.40. On their own k-mesh, these sums have 0.34 states per eV and atom at the Fermi level.", "The resistivity times λ is 24.7 × 10⁻¹⁶ Ω m² in the ab plane and 27.4 along c, with a harmonic mean of 25.5."]}, "run_times": {"this_property": ["r²SCAN single point with band energies, 9 runs (24 atoms, 96 k-points): from 23 s (bands at 26 k-points) to 2.2 min (bands at 714 k-points) on 16 vCPUs (Intel Xeon), summing to 11 min.", "BoltzTraP2, band interpolation and Boltzmann transport, 5 runs (24 atoms, 9 bands): from 3 s (26 irreducible k-points) to 8 s (714 irreducible k-points) on 4 vCPUs (Intel Xeon), summing to 28 s.", "Together these used 2.9 vCPU-hours."]}}